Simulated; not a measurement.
{"formula": "Y2Ga2Al3", "space_group": "C2/m", "property": "optical response and colour of a metal", "method": {"name": "r²SCAN", "program": "dft", "known_error": "In our tests on 21 metals, its reflectance near 633 nm missed the measured one by 4 percentage points in the median, but by 19 to 28 in copper, TiN and AuAl₂, and in an earlier test by 38 in VN."}, "notes": ["The spectrum is that of independent particles, without local fields or spin–orbit coupling. The free electrons' damping isn't calculated, but taken as 0.1 eV. The transitions between bands are smeared by 0.1 eV, and their lifetimes, which would smooth peaks and dips, are left out.", "A reflectance is a flat surface's at normal incidence, and the colour is that of its mirror reflection in daylight. They and ε are means over polarisations. The film is free-standing and has that mean ε, and the sunlight is AM1.5G. The sphere is far smaller than the wavelength, and a value for a range is a mean over photon energy.", "The lowest plasmon is taken as the first energy at which ε₁ rises through zero with an ε₂ under 2, or under 5 if that zero is sharp. The strongest peak of energy loss can lie far higher. Over 8 eV ε₁ often grazes zero, so the plasmon can be many eV wide, and another zero could have counted. Its energy hasn't been tested against measurement."], "values": {"unscreened_plasma_energy_of_free_electrons_eV": 3.71, "least_unscreened_plasma_energy_over_polarisations_eV": 3.01, "polarisation_of_plasmon_and_onset": "in the direction in which the crystal conducts best", "lowest_plasmon_eV": 14.42, "interband_onset_eV": null, "reflectance_percent": {"450 nm": 57, "550 nm": 58, "633 nm": 58, "650 nm": 58}, "permittivity_at_633_nm": {"ε1": 0.67, "ε2": 27}, "interband_ε2": {"0.5 eV": 63, "0.75 eV": 46, "1 eV": 32, "1.25 eV": 30, "1.5 eV": 30, "2 eV": 27, "3 eV": 18, "5 eV": 7.7}, "colour_CIELAB": {"L*": 81, "a*": 0, "b*": 1, "C*": 1}, "sunlight_absorbed_by_an_opaque_piece_percent": 40, "daylight_through_a_10_nm_film_percent": 18, "width_of_hyperbolic_range_eV": 0.0, "absorption_of_a_small_sphere_in_water_um2_per_um3": {"400 to 700 nm": 12, "700 to 1350 nm": 4.4}, "mean_interband_ε2_from_800_to_2500_nm": 38}, "structure": {"cell": {"a": 10.443, "b": 4.159, "c": 6.55, "beta": 100.65}, "sites": [["Y", "4i", 0.38, 0, 0.6722], ["Ga", "4i", 0.0931, 0, 0.651], ["Al", "2a", 0, 0, 0], ["Al", "4i", 0.3036, 0, 0.1357]], "relaxed_in": "r²SCAN", "starting_structure": "a calculated one from the Alexandria database"}, "ground_state": {"method": "r²SCAN", "program": "dft", "energy_above_hull_meV_per_atom": 60, "magnetic_order": "none"}, "notes_on_the_results": {"notes": ["The free electrons' plasma energy is 3.71 eV (4.3 along b, 3.7 nearly perpendicular to the bc plane and 3.0 at 4° from c). The plasmon is given for light polarised in the direction in which the crystal conducts best. That polarisation's ε₁ first rises through zero at 1.06 eV, but with an ε₂ of 29 that is too damped to count as a plasmon. The lowest zero that is sharp, or has little loss, is the plasmon at 14.42 eV.", "For light polarised in the direction in which the crystal conducts best, the ε₂ of the transitions between bands is already over 1 at 0.3 eV, the lowest energy that is looked at, so no onset is given. A clear window, in which it stays under 1 just above the plasmon, is looked for only where the plasmon lies under 5 eV.", "At 633 nm, by axis, ε is −2.5 + 27i at 41° from a, 1.5 + 29i at 30° from c and 3.0 + 25i along b. Depending on the polarisation, the reflectance runs from 55 to 60%, a contrast of 4 points by the unrounded values.", "The absorption of a small sphere of it in water has no strong, clear peak between 0.5 and 5 eV, but rises to 62 μm² per μm³ by 5 eV. The sphere's plasmon needs ε₁ near −3.5 and a small ε₂.", "From 0.54 eV to 1.29 eV, ε₁ is negative for one polarisation and positive for another, and that is the widest of several such stretches. But to count as hyperbolic it has to be larger in size than ε₂ in both, and no such range is 0.05 eV wide. Within that stretch it comes nearest at 1.00 eV, where ε is −18 + 42i at 46° from a and 13 + 28i at 35° from c."]}, "run_times": {"this_property": ["r²SCAN single point with independent-particle optics (7 atoms, 512 k-points, 256-point k-mesh for the optics, 81 bands, k·p interpolation between the k-points): 62 s on 4 vCPUs (AMD EPYC)."]}}